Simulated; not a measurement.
{"step": "Al(CH3)2Cl* → Al(CH3)2* + Cl*", "covered_by": "Cl*, 6 in the cell, or 5.6 a nm²", "face": "RuAl(100)", "about": "Part of a network of reactions for the thermal atomic layer deposition of RuAl on itself. The slab was cut from the crystal at rev-vdW-DF2's lattice (a = 2.993 Å), and is 8.8 Å thick, with its lowest 57% of atoms held and Al outermost. In rev-vdW-DF2 it had the lowest surface energy of 8 endings of 5 low-index faces that aren't polar, each in its smallest cell, at chemical potentials midway between those of the film's equilibria with its two neighbouring solids. In rev-vdW-DF2's tests of this slab with Cl, CO and an adatom, a finer k-mesh than the energies' moved an energy of adsorption by up to 0.02 eV (0.9%), a wider cell (where the site was the same) by 0.02 eV (0.9%), and more held layers by 0.02 eV (1.2%), where the percentages are of those energies' mean size.", "method": "Plane-wave PAW DFT in our DFT code. rev-vdW-DF2 made the structures and vibrations, from starts that learned potentials proposed, and r²SCAN+rVV10, optB88-vdW and RPBE are single points on those structures. optB88-vdW is close kin to rev-vdW-DF2, so their agreement shows little. RPBE has no dispersion, so it binds large fragments too weakly, to the slab and to each other. A star marks what is adsorbed. Energies are electronic, with no zero-point energy unless they say so. PET-MAD ran with D3 dispersion. The slab is Al48Ru36, with its lowest 48 atoms held, in a cell of 1.07 nm² by 27.5 Å, with a dipole correction. Its k-mesh is 2×2 shifted for structures and 3×3 for energies, which are extrapolated from a Gaussian smearing of 0.2 eV. Each energy had a search for lower electronic states. rev-vdW-DF2's also tested for a magnet, and the other methods have spin only where it found one. In a bond or a structure the slab's atoms are marked (s) and the layer's (l), and z is from the slab's highest atom under the layer alone. Atoms count as bonded within 1.22 times the sum of their covalent radii plus 0.1 Å, and hollows of different stacking aren't told apart. Wavenumbers are with the slab held still, so by the reduced mass the stretch of a bond to one of its atoms is too low, by up to about half where that atom is much the lighter. The layer is held still too, so the stretch of a heavy atom's bond to one of its light atoms can be several times too low. The layer's copies are spectators, and whatever the equation names is added to them. Every structure has that same count, which stay whole on the slab but are arranged anew, and its energy is taken against the layer alone, as its own search arranged it, which needn't be the lowest way. What is added can squeeze the spectators into the rest of a small cell, which can cost more than on a wide face at this coverage. Only a metal atom that is added, bare or in a complex, may bond to spectators, and not if one of its ligands is their like. Any other bond to one counts as another species, and so as another step. Whether such a layer would form, or last at a process's temperature, isn't tested here. Each reactant and product is at its lowest found, in a cell of its own with the whole layer. But Al(CH3)2Cl* was sought by landing the free molecule, so a lower form may lie behind a barrier. A path may pass through such a form, and the values still count from the given one.", "the_layer_alone_in_rev-vdW-DF2": {"copies_by_their_bonds": {"Cl to 1 Al": 3, "Cl to 2 Al": 3}}, "search": "The learned potential PET-MAD began 18 scans and 40 guesses with the bonds half made, tried tops in 112 further arrangements of the spectators, and refined the lowest. DFT tried 2 of its lowest paths, and a lower one may exist. Moves between sites, of the spectators too, are taken to be faster than the step.", "known_errors": ["Against 15 barriers of small molecules on Ru, Rh, Ir and NiAl, derived from measurements (three are those of functionals that match molecular beams, one of them RPBE), the mean absolute error was 0.41 eV (46% of the mean size) in rev-vdW-DF2, 0.50 (55%) in r²SCAN+rVV10, 0.35 (39%) in optB88-vdW and 0.16 (18%) in RPBE. On average rev-vdW-DF2 put the 7 from the gas 0.56 eV (77%) too low, the 5 splittings on the surface 0.29 eV (31%) too low and the 3 recombinations 0.28 eV (22%) too high. In rev-vdW-DF2, 29 differences between them of over 0.2 eV (0.87 on average) were 58% off, and 86% had the right sign. So rev-vdW-DF2 missed our pass mark (0.2 eV and 25%, with differences under 50% off and 85% right in sign). RPBE met it. Trends between faces are barely tested. No measured case had a halogen, a precursor or a large ligand, or was on Mo or a silicide.", "In all 26 whole reactions that were checked against tabulated enthalpies (of metal halides, carbonyls and RuO₄), all four methods put the way from the gaseous precursor to the film too far uphill, by a mean 1.6 to 1.9 eV a molecule (47% to 57% of the mean size). Their spread doesn't show this error, and how it's shared among the steps is unknown.", "That check is of clean faces. Among spectators only two values were checked, water's binding among O on Ru and CO's barrier to burning among O on Rh (with 0.44 of a layer, against the measured 0.5), and the mean absolute error was 0.18 eV (20% of the mean size) in rev-vdW-DF2, 0.33 (37%) in r²SCAN+rVV10, 0.18 (21%) in optB88-vdW and 0.27 (30%) in RPBE. These are too few for a pass.", "A lower arrangement may exist. A fragment that is no step's reactant has seldom had such a start.", "Of 161 random states and tops on covered faces, a search twice as long from another seed found one lower by over 0.1 eV for 29 (18%), by 1.12 eV at most, and only a higher one for 25. It found one for 1 of the 2 that had none.", "In 14 random cases with no spin in the narrower cells, VASP's r²SCAN+rVV10 gave the saddles' heights over their two ends within 0.008 eV of this program's on average (1.0% of their mean size), and 0.04 eV at worst."], "outcome": "On the lowest proposed path DFT couldn't converge this step's saddle, so the barrier is only an estimate, which may be too high or too low. The top is no stationary point: DFT relaxed it with its reacting coordinates held where PET-MAD's path was highest, and with springs on any other bond within the adsorbate that was about to part. ", "top_above_the_reactants_eV": {"clean": {"rev-vdW-DF2": 0.54, "r²SCAN+rVV10": 0.67, "optB88-vdW": 0.51, "RPBE": 0.46}}, "top_above_the_free_molecule_eV": {"clean": {"rev-vdW-DF2": -1.24, "r²SCAN+rVV10": -1.28, "optB88-vdW": -1.28, "RPBE": -0.42}}, "in_rev-vdW-DF2": {"apart": {"Al(CH3)2Cl*": "Al to 4 Al and 1 Ru; C to 1 Al (×2); Cl to 1 Al", "Cl*": "Cl to 1 Al"}, "at_the_top": {"bonds_to_the_slab_Å": {"Al1–Ru(s)": [2.55], "Al1–Al(s)": [2.62, 2.83, 2.95, 3.01], "C6–Al(s)": [2.18], "Cl10–Al(s)": [2.32, 2.67]}, "own_bonds_Å": {"Al1–C2": 1.96, "Al1–C6": 2.07}, "bader_charge_e": -0.29, "bader_charges_e": {"Al1": 2.0, "C2": -0.71, "C6": -1.0, "Cl10": -0.81}, "work_function_eV": {"the_layer_alone": 5.76, "with_it": 5.44}, "wavenumbers_cm-1": "59i 92 121 131 172 193 198 207 244 247 314 355 489 528 623 634 661 701 1179 1235 1355 1364 1392 1401 2891 2941 2944 2989 3016 3055", "to_the_nearest_spectators_Å": ["H9–Cl(l) 2.48", "H9–Cl(l) 2.64", "H7–Cl(l) 2.85"], "structure_Å": "Al1 0.00 0.00 1.56; C2 -0.02 -0.86 3.32; H3 0.39 -0.13 4.04; H4 0.59 -1.77 3.38; H5 -1.05 -1.11 3.63; C6 -0.13 1.98 2.15; H7 0.88 1.94 2.60; H8 -0.89 1.79 2.92; H9 -0.26 3.06 1.95; Cl10 3.06 -0.57 1.88; Ru(s) -0.04 -0.24 -0.97; Al(s) -0.44 2.05 0.00; Al(s) 2.25 0.22 -0.15; Al(s) -2.31 -0.71 -0.13; Al(s) 0.36 -2.48 -0.11; Al(s) 4.48 -1.37 -0.23; Cl(l) 0.18 5.50 1.78; Cl(l) -2.82 3.73 2.08; Cl(l) 3.41 3.17 2.10"}}, "notes": ["Al(CH3)2* is bonded to a spectator, which the reactant and the top weren't allowed to be. So the two sides aren't alike, and no energy or rate is taken from the products."], "doubts": ["The barrier to getting through the layer from the gas has no estimate here, and may be what limits this step."], "run_times": ["a search for a fragment's layers with the learned potential PET-MAD (104 atoms): 2,814 s on 16 vCPUs (AMD EPYC).", "anneals by molecular dynamics, and relaxations with a learned potential, and not DFT (90 atoms): 114 s on one shared H100.", "relaxations with a learned potential, and not DFT (90 atoms): 2 s on one shared H100.", "rev-vdW-DF2 relaxation of a slab in our DFT code, 5 runs (90 atoms): 58 to 271 s each on 16 vCPUs (AMD EPYC, Intel Xeon).", "rev-vdW-DF2 single point on a slab in our DFT code, with a search for lower electronic states, 4 runs (90 to 100 atoms): 28 to 434 s each on 16 vCPUs (AMD EPYC, Intel Xeon).", "a search for a fragment's poses with the learned potential PET-MAD (94 atoms): 673 s on 16 vCPUs (AMD EPYC).", "a search for a step's saddles with the learned potential PET-MAD, 2 runs (94 to 100 atoms): 1,490 to 1,690 s each on 16 vCPUs (AMD EPYC).", "a search for a fragment's poses among spectators with the learned potential PET-MAD (100 atoms): 723 s on 16 vCPUs (AMD EPYC).", "rev-vdW-DF2 search for a saddle and its ends in our DFT code, with the learned potential PET-MAD choosing the steps (100 atoms): 2,982 s on 16 vCPUs (AMD EPYC).", "r²SCAN+rVV10 single point on a slab in our DFT code, with a search for lower electronic states, 2 runs (90 to 100 atoms): 253 to 281 s each on 16 vCPUs (Intel Xeon).", "optB88-vdW single point on a slab in our DFT code, with a search for lower electronic states, 2 runs (90 to 100 atoms): 47 to 83 s each on 16 vCPUs (AMD EPYC, Intel Xeon).", "RPBE single point on a slab in our DFT code, with a search for lower electronic states, 2 runs (90 to 100 atoms): 25 to 39 s each on 16 vCPUs (AMD EPYC).", "rev-vdW-DF2 force constants of an adsorbate by finite differences in our DFT code, 2 runs (100 atoms): 675 to 724 s each on 16 vCPUs (Intel Xeon)."]}